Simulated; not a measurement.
{"formula": "Ru2MnSi", "space_group": "Fm-3m", "property": "magnetic order and moments", "units": {"net spin moment": "μB per formula unit", "spin moment of Mn": "μB"}, "notes": ["An atom's calculated moment is the spin within a sphere whose radius is about 0.4 of its shortest bond. That isn't what is measured: in an ionic crystal it leaves out part of the ion's spin, a tenth in one test. So no difference from a measured moment is worked out.", "A ground state's magnetic order is among collinear orders.", "A ground state's net spin moment is of the spins alone.", "A ground state's spin moment of Mn is of the spin within an atomic sphere.", "A hybrid's magnetic order is among a few collinear orders from r²SCAN's search.", "The starting structure is a calculated one from the Materials Cloud three-dimensional crystals database, as copied in the data set Massive Atomic Diversity, with 4 atoms in the primitive cell.", "Each ground state has the lowest of a few collinear magnetic orders, which needn't be the real crystal's.", "A method without structure_from relaxed the crystal itself. Its time sums all of its runs on this crystal, with any search of magnetic orders. A method with structure_from starts from that ground state, whose runs its time leaves out, and so does one with relaxed_again_from, which then relaxes the crystal by its own method. Runs on elements and free atoms, which many crystals share, are mostly left out too. Machines differ, so like runs' times can differ severalfold. K-points are counted before symmetry."], "calculated": {"the local density approximation": [{"method": "LDA", "program": "our DFT code", "qualified_as": {"net spin moment": "in its own antiferromagnetic order"}, "values": {"magnetic order": "antiferromagnetic", "net spin moment": 0.0, "spin moment of Mn": 2.75}, "vCPU_hours": 0.2, "longest_run": "Our DFT code, LDA single point (16 atoms, 216 k-points, spin-polarised, light settings): 15 s on 4 vCPUs (Intel Xeon)"}], "GGAs": [{"method": "AM05", "program": "VASP 6.6.1", "qualified_as": {"net spin moment": "in its own antiferromagnetic order"}, "values": {"magnetic order": "antiferromagnetic", "net spin moment": 0.0, "spin moment of Mn": 2.85}}, {"method": "BLYP", "program": "our DFT code", "qualified_as": {"net spin moment": "in its own antiferromagnetic order"}, "values": {"magnetic order": "antiferromagnetic", "net spin moment": 0.0, "spin moment of Mn": 2.99}, "vCPU_hours": 0.21, "longest_run": "Our DFT code, BLYP single point with band energies (8 atoms, 864 k-points, bands at 213 k-points, spin-polarised): 22 s on 16 vCPUs (AMD EPYC)"}, {"method": "PBE", "program": "VASP 6.6.1", "qualified_as": {"net spin moment": "in its own antiferromagnetic order"}, "values": {"magnetic order": "antiferromagnetic", "net spin moment": 0.0, "spin moment of Mn": 2.94}}, {"method": "PBE", "program": "our DFT code", "qualified_as": {"net spin moment": "in its own antiferromagnetic order"}, "values": {"magnetic order": "antiferromagnetic", "net spin moment": 0.0, "spin moment of Mn": 2.94}, "vCPU_hours": 0.21, "longest_run": "Our DFT code, PBE single point (8 atoms, 432 k-points, spin-polarised, light settings): 19 s on 4 vCPUs (Intel Xeon)"}, {"method": "PBEsol", "program": "our DFT code", "qualified_as": {"net spin moment": "in its own antiferromagnetic order"}, "values": {"magnetic order": "antiferromagnetic", "net spin moment": 0.0, "spin moment of Mn": 2.85}, "vCPU_hours": 0.23, "longest_run": "Our DFT code, PBEsol single point (16 atoms, 216 k-points, spin-polarised, light settings): 31 s on 4 vCPUs (Intel Xeon)"}, {"method": "PBEsol", "program": "VASP 6.6.1", "qualified_as": {"net spin moment": "in its own antiferromagnetic order"}, "values": {"magnetic order": "antiferromagnetic", "net spin moment": 0.0, "spin moment of Mn": 2.85}}, {"method": "revPBE", "program": "our DFT code", "qualified_as": {"net spin moment": "in its own antiferromagnetic order"}, "values": {"magnetic order": "antiferromagnetic", "net spin moment": 0.0, "spin moment of Mn": 3.0}, "vCPU_hours": 0.21, "longest_run": "Our DFT code, revPBE single point (16 atoms, 216 k-points, spin-polarised, light settings): 32 s on 4 vCPUs (Intel Xeon)"}, {"method": "RPBE", "program": "our DFT code", "qualified_as": {"net spin moment": "in its own antiferromagnetic order"}, "values": {"magnetic order": "antiferromagnetic", "net spin moment": 0.0, "spin moment of Mn": 3.02}, "vCPU_hours": 0.17, "longest_run": "Our DFT code, RPBE relaxation (8 atoms, 392 k-points, spin-polarised, 4 steps): 12 s on 16 vCPUs (AMD EPYC)"}], "GGAs with dispersion forces": [{"method": "BEEF-vdW", "program": "VASP 6.6.1", "qualified_as": {"net spin moment": "in its own antiferromagnetic order"}, "values": {"magnetic order": "antiferromagnetic", "net spin moment": 0.0, "spin moment of Mn": 3.04}}, {"method": "optB86b-vdW", "program": "VASP 6.6.1", "qualified_as": {"net spin moment": "in its own antiferromagnetic order"}, "values": {"magnetic order": "antiferromagnetic", "net spin moment": 0.0, "spin moment of Mn": 2.92}}, {"method": "optB88-vdW", "program": "VASP 6.6.1", "qualified_as": {"net spin moment": "in its own antiferromagnetic order"}, "values": {"magnetic order": "antiferromagnetic", "net spin moment": 0.0, "spin moment of Mn": 2.94}}, {"method": "PBE+D3", "program": "our DFT code", "qualified_as": {"net spin moment": "in its own antiferromagnetic order"}, "values": {"magnetic order": "antiferromagnetic", "net spin moment": 0.0, "spin moment of Mn": 2.88}, "vCPU_hours": 0.2, "longest_run": "Our DFT code, PBE+D3 single point (16 atoms, 216 k-points, spin-polarised, light settings): 30 s on 4 vCPUs (Intel Xeon)"}, {"method": "rev-vdW-DF2", "program": "VASP 6.6.1", "qualified_as": {"net spin moment": "in its own antiferromagnetic order"}, "values": {"magnetic order": "antiferromagnetic", "net spin moment": 0.0, "spin moment of Mn": 2.91}}, {"method": "revPBE+D3", "program": "our DFT code", "qualified_as": {"net spin moment": "in its own antiferromagnetic order"}, "values": {"magnetic order": "antiferromagnetic", "net spin moment": 0.0, "spin moment of Mn": 2.88}, "vCPU_hours": 0.16, "longest_run": "Our DFT code, revPBE+D3 single point with band energies (8 atoms, 864 k-points, bands at 213 k-points, spin-polarised): 15 s on 16 vCPUs (AMD EPYC)"}, {"method": "rVV10", "program": "VASP 6.6.1", "qualified_as": {"net spin moment": "in its own antiferromagnetic order"}, "values": {"magnetic order": "antiferromagnetic", "net spin moment": 0.0, "spin moment of Mn": 2.86}}, {"method": "vdW-DF-cx", "program": "VASP 6.6.1", "qualified_as": {"net spin moment": "in its own antiferromagnetic order"}, "values": {"magnetic order": "antiferromagnetic", "net spin moment": 0.0, "spin moment of Mn": 2.91}}, {"method": "vdW-DF2", "program": "VASP 6.6.1", "qualified_as": {"net spin moment": "in its own antiferromagnetic order"}, "values": {"magnetic order": "antiferromagnetic", "net spin moment": 0.0, "spin moment of Mn": 2.98}}, {"method": "vdW-DF3-opt2", "program": "VASP 6.6.1", "qualified_as": {"net spin moment": "in its own antiferromagnetic order"}, "values": {"magnetic order": "antiferromagnetic", "net spin moment": 0.0, "spin moment of Mn": 2.9}}], "meta-GGAs": [{"method": "LAK", "program": "VASP 6.6.1", "qualified_as": {"net spin moment": "in its own antiferromagnetic order"}, "values": {"magnetic order": "antiferromagnetic", "net spin moment": 0.0, "spin moment of Mn": 3.5}}, {"method": "MS2", "program": "VASP 6.6.1", "qualified_as": {"net spin moment": "in its own antiferromagnetic order"}, "notes": ["In our tests on magnetic metals, MS2's runs in VASP on one structure settled in states up to 0.17 eV per atom apart."], "values": {"magnetic order": "antiferromagnetic", "net spin moment": 0.0, "spin moment of Mn": 2.97}}, {"method": "OFR2", "program": "VASP 6.6.1", "qualified_as": {"net spin moment": "in its own antiferromagnetic order"}, "values": {"magnetic order": "antiferromagnetic", "net spin moment": 0.0, "spin moment of Mn": 2.96}}, {"method": "revTPSS", "program": "VASP 6.6.1", "qualified_as": {"net spin moment": "in its own antiferromagnetic order"}, "values": {"magnetic order": "antiferromagnetic", "net spin moment": 0.0, "spin moment of Mn": 2.92}}, {"method": "r²SCAN", "program": "our DFT code", "qualified_as": {"net spin moment": "in its own antiferromagnetic order"}, "notes": ["In our tests r²SCAN made most magnetic metals' net moments too large, a few by over half. A weak moment can be several times too large, and even a large one may not be real."], "values": {"magnetic order": "antiferromagnetic", "net spin moment": 0.0, "spin moment of Mn": 3.29}, "vCPU_hours": 0.17, "longest_run": "Our DFT code, r²SCAN single point with band energies (8 atoms, 864 k-points, bands at 213 k-points, spin-polarised): 14 s on 16 vCPUs (AMD EPYC)"}, {"method": "r²SCAN", "program": "VASP 6.6.1", "qualified_as": {"net spin moment": "in its own antiferromagnetic order"}, "notes": ["In our tests r²SCAN made most magnetic metals' net moments too large, a few by over half. A weak moment can be several times too large, and even a large one may not be real."], "values": {"magnetic order": "antiferromagnetic", "net spin moment": 0.0, "spin moment of Mn": 3.29}}, {"method": "r²SCAN", "program": "ABINIT 10.8.3", "qualified_as": {"net spin moment": "in its own antiferromagnetic order"}, "notes": ["In our tests r²SCAN made most magnetic metals' net moments too large, a few by over half. A weak moment can be several times too large, and even a large one may not be real."], "values": {"magnetic order": "antiferromagnetic", "net spin moment": 0.0, "spin moment of Mn": 3.31}}, {"method": "r²SCAN+D3", "program": "our DFT code", "qualified_as": {"net spin moment": "in its own antiferromagnetic order"}, "notes": ["In our tests, without D3, r²SCAN made most magnetic metals' net moments too large, a few by over half. A weak moment can be several times too large, and even a large one may not be real."], "values": {"magnetic order": "antiferromagnetic", "net spin moment": 0.0, "spin moment of Mn": 3.26}, "vCPU_hours": 0.21, "longest_run": "Our DFT code, r²SCAN+D3 single point (8 atoms, 432 k-points, spin-polarised, light settings): 25 s on 4 vCPUs (Intel Xeon)"}, {"method": "r²SCAN+D4", "program": "our DFT code", "qualified_as": {"net spin moment": "in its own antiferromagnetic order"}, "notes": ["In our tests, without D4, r²SCAN made most magnetic metals' net moments too large, a few by over half. A weak moment can be several times too large, and even a large one may not be real."], "values": {"magnetic order": "antiferromagnetic", "net spin moment": 0.0, "spin moment of Mn": 3.27}, "vCPU_hours": 0.25, "longest_run": "Our DFT code, r²SCAN+D4 single point with band energies (8 atoms, 864 k-points, bands at 213 k-points, spin-polarised): 18 s on 16 vCPUs (AMD EPYC)"}, {"method": "r²SCAN+rVV10", "program": "our DFT code", "qualified_as": {"net spin moment": "in its own antiferromagnetic order"}, "notes": ["In our tests, without rVV10, r²SCAN made most magnetic metals' net moments too large, a few by over half. A weak moment can be several times too large, and even a large one may not be real."], "values": {"magnetic order": "antiferromagnetic", "net spin moment": 0.0, "spin moment of Mn": 3.27}, "vCPU_hours": 0.29, "longest_run": "Our DFT code, r²SCAN+rVV10 single point (8 atoms, 864 k-points, spin-polarised): 20 s on 16 vCPUs (AMD EPYC)"}, {"method": "SCAN", "program": "VASP 6.6.1", "qualified_as": {"net spin moment": "in its own antiferromagnetic order"}, "values": {"magnetic order": "antiferromagnetic", "net spin moment": 0.0, "spin moment of Mn": 3.21}}], "hybrid functionals": [{"method": "B3LYP", "program": "our DFT code", "qualified_as": {"net spin moment": "in its own antiferromagnetic order"}, "notes": ["In a magnetic alloy or element, B3LYP has several states of the d orbitals, and one of lower symmetry may lie below this one. In our tests in HSE06 one did in four of eight such metals, by 0.04 to 0.21 eV per atom. Opposed spins can themselves lower the symmetry and reach such a state, so the difference between the two orders may be off by as much."], "values": {"magnetic order": "antiferromagnetic", "net spin moment": 0.0, "spin moment of Mn": 3.61}, "vCPU_hours": 5.7, "longest_run": "Our DFT code, B3LYP relaxation (8 atoms, 256 k-points, spin-polarised, 5 steps): 6.0 min on 16 vCPUs (AMD EPYC)"}, {"method": "HSE06", "program": "our DFT code", "qualified_as": {"net spin moment": "in its own antiferromagnetic order"}, "notes": ["In a magnetic alloy or element, HSE06 has several states of the d orbitals, and one of lower symmetry may lie below this one. In our tests in HSE06 one did in four of eight such metals, by 0.04 to 0.21 eV per atom. Opposed spins can themselves lower the symmetry and reach such a state, so the difference between the two orders may be off by as much."], "values": {"magnetic order": "antiferromagnetic", "net spin moment": 0.0, "spin moment of Mn": 3.69}, "vCPU_hours": 3.8, "longest_run": "Our DFT code, HSE06 relaxation (8 atoms, 256 k-points, spin-polarised, 4 steps): 5.5 min on 16 vCPUs (AMD EPYC)"}, {"method": "HSE06+D3", "program": "our DFT code", "qualified_as": {"net spin moment": "in its own antiferromagnetic order"}, "notes": ["In a magnetic alloy or element, HSE06+D3 has several states of the d orbitals, and one of lower symmetry may lie below this one. In our tests in HSE06 one did in four of eight such metals, by 0.04 to 0.21 eV per atom. Opposed spins can themselves lower the symmetry and reach such a state, so the difference between the two orders may be off by as much."], "values": {"magnetic order": "antiferromagnetic", "net spin moment": 0.0, "spin moment of Mn": 3.62}, "vCPU_hours": 3.3, "longest_run": "Our DFT code, HSE06+D3 relaxation (8 atoms, 256 k-points, spin-polarised, 5 steps): 5.0 min on 16 vCPUs (AMD EPYC)"}, {"method": "HSEsol", "program": "our DFT code", "qualified_as": {"net spin moment": "in its own antiferromagnetic order"}, "notes": ["In a magnetic alloy or element, HSEsol has several states of the d orbitals, and one of lower symmetry may lie below this one. In our tests in HSE06 one did in four of eight such metals, by 0.04 to 0.21 eV per atom. Opposed spins can themselves lower the symmetry and reach such a state, so the difference between the two orders may be off by as much."], "values": {"magnetic order": "antiferromagnetic", "net spin moment": 0.0, "spin moment of Mn": 3.61}, "vCPU_hours": 5.4, "longest_run": "Our DFT code, HSEsol relaxation (8 atoms, 256 k-points, spin-polarised, 5 steps): 7.9 min on 16 vCPUs (Intel Xeon)"}, {"method": "PBE0", "program": "our DFT code", "qualified_as": {"net spin moment": "in its own antiferromagnetic order"}, "notes": ["In a magnetic alloy or element, PBE0 has several states of the d orbitals, and one of lower symmetry may lie below this one. In our tests in HSE06 one did in four of eight such metals, by 0.04 to 0.21 eV per atom. Opposed spins can themselves lower the symmetry and reach such a state, so the difference between the two orders may be off by as much."], "values": {"magnetic order": "antiferromagnetic", "net spin moment": 0.0, "spin moment of Mn": 3.7}, "vCPU_hours": 5.8, "longest_run": "Our DFT code, PBE0 relaxation (8 atoms, 256 k-points, spin-polarised, 4 steps): 9.8 min on 16 vCPUs (AMD EPYC)"}, {"method": "r²SCAN0", "program": "our DFT code", "qualified_as": {"net spin moment": "in its own antiferromagnetic order"}, "notes": ["In a magnetic alloy or element, r²SCAN0 has several states of the d orbitals, and one of lower symmetry may lie below this one. In our tests in HSE06 one did in four of eight such metals, by 0.04 to 0.21 eV per atom. Opposed spins can themselves lower the symmetry and reach such a state, so the difference between the two orders may be off by as much."], "values": {"magnetic order": "antiferromagnetic", "net spin moment": 0.0, "spin moment of Mn": 3.84}, "vCPU_hours": 5.3, "longest_run": "Our DFT code, r²SCAN0 relaxation (8 atoms, 256 k-points, spin-polarised, 5 steps): 6.6 min on 16 vCPUs (AMD EPYC)"}, {"method": "r²SCANh", "program": "our DFT code", "qualified_as": {"net spin moment": "in its own antiferromagnetic order"}, "notes": ["In a magnetic alloy or element, r²SCANh has several states of the d orbitals, and one of lower symmetry may lie below this one. In our tests in HSE06 one did in four of eight such metals, by 0.04 to 0.21 eV per atom. Opposed spins can themselves lower the symmetry and reach such a state, so the difference between the two orders may be off by as much."], "values": {"magnetic order": "antiferromagnetic", "net spin moment": 0.0, "spin moment of Mn": 3.55}, "vCPU_hours": 3.7, "longest_run": "Our DFT code, r²SCANh relaxation (8 atoms, 256 k-points, spin-polarised, 4 steps): 5.7 min on 16 vCPUs (Intel Xeon)"}]}, "without_a_value": [{"methods": ["PBE+U in our DFT code"], "why": "Our set-up doesn't run it: PBE+U's Hubbard U and elements' energies were fitted to oxides, and don't hold in an alloy."}, {"methods": ["r²SCAN-L in VASP"], "why": "Our set-up doesn't run it."}]}